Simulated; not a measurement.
{"formula": "C30H30Er2N2O16", "space_group": "P-1", "property": "band gap", "method": {"name": "HSE06, without phonons or spin–orbit coupling", "program": "our DFT code", "known_error": "In our tests on crystals other than halides to which it gave 4 to 6 eV, HSE06 missed 14 measured band gaps by 0.4 eV on average, nearly always too narrow, and 28 edges of absorption by as much, either way."}, "notes": ["Real 4f levels can lie within the gap, and absorb light below it.", "Coordinates of k are in the reciprocal axes of the conventional cell.", "The remaining notes are on the crystal's structure and ground state.", "Er is calculated as trivalent, with its 4f electrons held in the core, so their moment and levels are left out. Its PAW file is pslibrary's, regenerated with an added f projector that was set by agreement with VASP."], "caution": "The crystal's structure or ground state is in some doubt; see the notes after the results.", "structure": {"cell": {"a": 8.532, "b": 10.162, "c": 10.574, "alpha": 63.04, "beta": 71.01, "gamma": 81.77}, "sites": [["N", "2i", 0.1357, 0.2319, 0.2823], ["H", "2i", 0.0118, 0.1282, 0.5117], ["H", "2i", 0.0486, 0.3213, 0.8934], ["H", "2i", 0.0634, 0.6959, 0.5868], ["H", "2i", 0.1049, 0.8507, 0.6088], ["H", "2i", 0.0692, 0.1433, 0.1628], ["H", "2i", 0.0803, 0.4127, 0.6088], ["H", "2i", 0.1405, 0.1524, 0.7334], ["H", "2i", 0.1941, 0.026, 0.2763], ["H", "2i", 0.2393, 0.6354, 0.9714], ["H", "2i", 0.2352, 0.4169, 0.6595], ["H", "2i", 0.2937, 0.9532, 0.8928], ["H", "2i", 0.2837, 0.1813, 0.1089], ["H", "2i", 0.3505, 0.3528, 0.1555], ["H", "2i", 0.4654, 0.7456, 0.7024], ["H", "2i", 0.5231, 0.9554, 0.7432], ["Er", "2i", 0.3672, 0.5632, 0.3423], ["C", "2i", 0.0144, 0.7985, 0.5929], ["C", "2i", 0.0249, 0.4001, 0.9395], ["C", "2i", 0.0796, 0.0853, 0.85], ["C", "2i", 0.0864, 0.8887, 0.0879], ["C", "2i", 0.134, 0.5776, 0.9834], ["C", "2i", 0.1588, 0.4767, 0.923], ["C", "2i", 0.1651, 0.9748, 0.938], ["C", "2i", 0.1794, 0.766, 0.1782], ["C", "2i", 0.1726, 0.1403, 0.2034], ["C", "2i", 0.2412, 0.3331, 0.2522], ["C", "2i", 0.3288, 0.448, 0.8438], ["C", "2i", 0.4393, 0.7595, 0.4483], ["C", "2i", 0.4824, 0.8569, 0.6142], ["C", "2i", 0.471, 0.8829, 0.4762], ["C", "2i", 0.5124, 0.9735, 0.6373], ["O", "2i", 0.108, 0.6851, 0.3143], ["O", "2i", 0.185, 0.4641, 0.5775], ["O", "2i", 0.2187, 0.4027, 0.328], ["O", "2i", 0.3281, 0.7428, 0.1182], ["O", "2i", 0.3497, 0.3645, 0.7787], ["O", "2i", 0.3703, 0.7886, 0.3503], ["O", "2i", 0.4513, 0.5074, 0.8394], ["O", "2i", 0.4809, 0.6284, 0.5226]], "relaxed_in": "r²SCAN+rVV10", "starting_structure": "a measured one from the Crystallography Open Database"}, "values": {"band_gap_eV": 4.42, "gap_type": "direct", "valence_top_at": "zone-boundary point k = (0.5, 0, 0.5)", "conduction_bottom_at": "zone-boundary point k = (0.5, 0, 0.5)", "least_direct_gap_eV": 4.42}, "ground_state": {"method": "r²SCAN+rVV10", "program": "our DFT code", "energy_above_hull_meV_per_atom": 147, "band_gap_eV": 3.5, "magnetic_order_without_4f_moments": "none"}, "notes_on_the_results": {"notes": ["The remaining notes are on the crystal's structure and ground state.", "Its volume ends 6% smaller than in the measured structure from which it began."]}, "run_times": {"this_property": ["Our DFT code, HSE06 single point with band energies (80 atoms, 8 k-points, bands at 4 k-points): 5.3 min on 32 vCPUs (AMD EPYC)."]}}